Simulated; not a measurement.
{"formula": "Tl3Bi3NpSe8", "space_group": "R-3m", "property": "band gap", "method": {"name": "HSE06, without phonons or spin–orbit coupling", "program": "dft", "known_error": "We have no test on such magnets, and in our tests on four magnetic dioxides of actinides HSE06 missed the measured gap by 0.3 eV on average."}, "notes": ["Whether the gap is direct is judged in the zone of the magnetic cell, which is twice as large as the crystal's primitive cell and folds its bands.", "Spin–orbit coupling, which is left out, may narrow or close this gap.", "In our tests on 266 insulators with bismuth, it took 0.45 eV off the gap in the median, and up to 1.7.", "HSE06 with spin–orbit coupling isn't set up here for magnets.", "The remaining notes are on the crystal's structure and ground state.", "A partly filled 5f shell has several states in r²SCAN, and a calculation can end in one that is up to 0.1 eV per atom above the lowest, with another gap and another ranking of the magnetic orders.", "The ground state's moments on neptunium are the spins alone, without the orbital moments that spin–orbit coupling brings. The real moments on neptunium, and their order, may be quite different, or they may vanish.", "r²SCAN puts the filled 5f levels of neptunium too high and the empty ones too low, so the real gap may be much wider than r²SCAN's.", "The ground state's band edges weren't searched for again with spin–orbit coupling, so its gap with that may be too wide. The ground state's two gaps alone don't show whether spin–orbit coupling has inverted the bands.", "r²SCAN+rVV10 can choose the wrong magnetic order, or give one to a crystal that really has none."], "caution": "The crystal's structure or ground state is in some doubt; see the notes after the results.", "structure": {"cell": {"a": 8.389, "c": 22.905}, "sites": [["Tl", "9d", 0.5, 0, 0.5], ["Bi", "9e", 0.5, 0, 0], ["Np", "3a", 0, 0, 0], ["Se", "6c", 0, 0, 0.2605], ["Se", "18h", 0.1614, 0.8386, 0.0708]], "relaxed_in": "r²SCAN+rVV10", "starting_structure": "a calculated one from the Alexandria database"}, "values": {"band_gap_eV": 0.92, "gap_type": "direct", "least_direct_gap_eV": 0.92, "band_gap_with_spin_orbit_eV": null}, "ground_state": {"method": "r²SCAN+rVV10", "program": "dft", "energy_above_hull_meV_per_atom": 31, "band_gap_eV": 0.69, "band_gap_with_spin_orbit_eV": 0.29, "magnetic_order": "antiferromagnetic", "kind_of_order_is_decided_in_this_method": false}, "notes_on_the_results": {"notes": ["The remaining notes are on the crystal's structure and ground state.", "The magnetic order is undecided, since the states that were compared may fill their orbitals differently. The spins lie 8.4 Å or more apart and hardly couple, so they would be paramagnetic at all but the lowest temperatures.", "An earlier run with moments ended about 14 meV per atom below the ground state that is given, in a state of the electrons that the final runs didn't find again. So the crystal's energy is probably too high by about that, and the differences between its magnetic orders are in doubt."]}, "run_times": {"this_property": ["HSE06 single point with band energies, 2 runs (30 atoms, 8 k-points, bands at 7 k-points, spin-polarised): 26 to 29 min each on 32 vCPUs (Intel Xeon).", "PBEsol+U single point, 2 runs (30 atoms, 4 k-points, spin-polarised): 59 to 96 s each on 4 vCPUs (Intel Xeon).", "PBEsol+U search for the lowest filling of the orbitals (30 atoms, 4 k-points, spin-polarised, light settings): 6.8 min on 16 vCPUs (Intel Xeon).", "Together these used 31 vCPU-hours."]}}